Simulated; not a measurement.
{"formula": "Na2WO4", "space_group": "Fd-3m", "property": "the electronic and static permittivities, Born charges and optical vibrations at Γ", "method": {"name": "the dielectric response, starting from the crystal as relaxed in B3LYP", "program": "our DFT code", "run_in": "B3LYP", "as_run": ["Our DFT code calculated the response to a field and the vibrations at Γ by perturbation theory in B3LYP, for the relaxed crystal. The force constants come from a coarser k-mesh than usual, and are corrected by the change that r²SCAN shows between the two."], "by_quantity": ["birefringence: B3LYP, of the electrons alone, at long wavelengths; in size", "refractive index: B3LYP, of the electrons alone, at long wavelengths"], "in_general": "Perturbation theory gives the electronic permittivity and, except in most magnets, the Born charges. Where it can't take the ground state's functional, another stands in. Harmonic vibrations give the ions' part. Against measurements, r²SCAN's electronic permittivity was typically 5% off (HSE06's 2%), at worst 31% high or 66% low, and the top frequency 3%. Across 120 crystals, r²SCAN's static permittivity was typically 4% off below 20, and 21% above. Our DFT code gives the electrons' response and force constants. A repeat uses VASP. Our own scripts take slopes where runs give only forces or Berry phases, impose symmetry and sum rules, find the modes, and apply Gonze and Lee's formulas."}, "notes": ["Our DFT code calculated the response to a field and the vibrations at Γ by perturbation theory in B3LYP, for the relaxed crystal. The force constants come from a coarser k-mesh than usual, and are corrected by the change that r²SCAN shows between the two."], "values": {"electronic_permittivity": 2.63, "static_permittivity": 6.2, "refractive_index": 1.622, "birefringence": 0, "lowest_optical_vibration_at_Γ_in_cm⁻¹": 90, "highest_vibration_at_Γ_without_the_longitudinal_shift_in_cm⁻¹": 940, "highest_vibration_at_Γ_with_the_longitudinal_shift_in_cm⁻¹": 940}, "structure": {"origin_choice": 2, "cell": {"a": 9.201}, "sites": [["Na", "16c", 0, 0, 0], ["W", "8b", 0.375, 0.375, 0.375], ["O", "32e", 0.2628, 0.2628, 0.2628]], "relaxed_in": "B3LYP", "starting_structure": "a measured one from the Crystallography Open Database"}, "notes_on_the_results": {"notes": ["Electronic permittivity ε∞, with the ions held: 2.63. Well below the gap and above the vibrations, the mean gives a refractive index of 1.622.", "Born charges in e, as means over directions: Na +1.24 (principal values +0.79, +1.46 and +1.46), W +3.41, O −1.47 (principal values −2.60, −0.91 and −0.91).", "Static permittivity, with the ions free and the cell held: 6.22. Of the 3.59 that the ions add to the mean, 1.39 comes from the vibration at 156 cm⁻¹ (kinetic energy 84% Na and 14% W), 1.05 from that at 210 cm⁻¹ (97% Na) and 0.68 from that at 295 cm⁻¹ (87% O). The polar vibrations' mean frequency, weighted by what each adds and taken over inverse squares, is 201 cm⁻¹.", "Optical vibrations at Γ, without the longitudinal shift, in cm⁻¹: 90 (×3), 125 (×3), 156* (×3), 164 (×3), 188 (×2), 210* (×3), 223 (×3), 272, 295* (×3), 313 (×2), 381 (×3), 384 (×2), 806 (×3), 823* (×3), 934, 940. Those marked * are infrared-active. The lowest one's kinetic energy is 81% W and 19% O, and the highest one's 100% O. With the field that a long polar wave brings, the polar vibrations reach 899 cm⁻¹ at most, so the highest frequency is still the 940 of one that isn't polar."]}, "run_times": {"this_calculation": ["Our DFT code, B3LYP DFPT Γ-point phonons with their ground state (14 atoms, 3×3×3 k-mesh): 1.8 min on 16 vCPUs (AMD EPYC).", "Our DFT code, r²SCAN DFPT Γ-point phonons with their ground state (14 atoms, 3×3×3 k-mesh): 47 s on 4 vCPUs (AMD EPYC).", "Our DFT code, r²SCAN DFPT Γ-point phonons with their ground state (14 atoms, 4×4×4 k-mesh): 52 s on 16 vCPUs (AMD EPYC).", "Our DFT code, B3LYP single point (14 atoms, 16 k-points): 6 s on 16 vCPUs (AMD EPYC).", "Our DFT code, B3LYP DFPT permittivity and Born charges with their ground state (14 atoms, 16 k-points): 40 s on 16 vCPUs (AMD EPYC).", "Together these used 58 vCPU-minutes."]}}